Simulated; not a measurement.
{"formula": "Bi5Rh2O12", "space_group": "C2/m", "property": "orbital make-up of the electronic states", "method": {"name": "r²SCAN, with Löwdin's projections of the states", "program": "our DFT code", "known_error": "In our tests on 61 crystals, our DFT code and VASP agreed within 0.05 eV on a centre and 1 point on a share nine times in ten, but another choice of orbitals often changes a share by 10 to 60% of itself, and typically moves a centre by 0.1 eV, or by 0.3 for an early metal's d and 0.7 for a metal's p."}, "notes": ["Our DFT code projects the states on free atoms' orbitals, made orthogonal by Löwdin's method, and our own script averages over energy, so counts and shares are approximate.", "A shell's centre is the mean energy of the middle 80% of its filled states, over all its element's atoms, and its marks are the means around their 10% and 90% points. Its count includes its share of the bonds, so a formally empty shell has one too.", "What a shell has below the lowest energy that is counted, as in the 2s bands of N, O and F, is left out, so its count can be short.", "Energies are from the Fermi level, and states are counted down to −12 eV, or −17 for Bi 6s. A shell may have gaps between its marks, so its centre is a mean and needn't be a level. Weight in a distant band can pull a mark far out, and the centre too.", "Densities of states are of both spins, and are converged to about 5%, except beside narrow peaks and in dips. Those at the Fermi level are averaged over about 0.1 eV, so beside a steep edge they take in its tail.", "The rest of the states lies in shells that aren't named, such as most elements' outer s, or in no orbital, as between the atoms. Most metals' empty p shells aren't projected on, so their neighbours' counts and shares take in part of that weight.", "These states are calculated without spin–orbit coupling, which would split Bi 6p."], "structure": {"cell": {"a": 12.602, "b": 6.037, "c": 7.364, "beta": 106.76}, "sites": [["Bi", "2a", 0, 0, 0], ["Bi", "4i", 0.3043, 0, 0.6601], ["Bi", "4i", 0.3067, 0, 0.1446], ["Rh", "4h", 0, 0.2466, 0.5], ["O", "4i", 0.001, 0, 0.3239], ["O", "4i", 0.4975, 0, 0.6801], ["O", "8j", 0.1548, 0.25, 0.0807], ["O", "8j", 0.1627, 0.2624, 0.582]], "relaxed_in": "r²SCAN", "starting_structure": "a calculated one from the Alexandria database"}, "values": {"filled_shells": {"Bi 6s": {"electrons_per_atom": 1.8, "centre_eV": -8.97, "lower_mark_eV": -10.9, "upper_mark_eV": -1.2}, "Bi 6p": {"electrons_per_atom": 1.2, "centre_eV": -4.63, "lower_mark_eV": -6.4, "upper_mark_eV": -2.2}, "Rh 4d": {"electrons_per_atom": 7.0, "centre_eV": -3.24, "lower_mark_eV": -6.4, "upper_mark_eV": -0.5}, "O 2p": {"electrons_per_atom": 4.9, "centre_eV": -3.65, "lower_mark_eV": -6.6, "upper_mark_eV": -1.2}}, "states_at_the_fermi_level_per_eV_per_atom": 0.26, "mean_states_per_eV_per_atom_in_ranges_from_the_fermi_level": {"−1.5 to 0 eV": 0.55, "−0.3 to 0 eV": 0.26, "0 to 0.3 eV": 0.26, "0 to 1.5 eV": 0.11}, "shares_at_the_fermi_level_percent": {"O 2p": 52, "Rh 4d": 33, "Bi 6s": 9, "Bi 6p": 3, "the rest": 2}, "states_at_the_fermi_level_per_eV_per_atom_of_its_element": {"Bi 6s": 0.092, "Bi 6p": 0.035, "Rh 4d": 0.82, "O 2p": 0.22}}, "ground_state": {"method": "r²SCAN", "program": "our DFT code", "energy_above_hull_meV_per_atom": 36, "magnetic_order": "none"}, "notes_on_the_results": {"notes": ["Within 1.5 eV of the Fermi level the density of states, per eV and atom and averaged over about 0.1 eV, is highest (0.77) at −0.60 eV. It stays above half of that from −1.58 to −0.33 eV, which reaches beyond those 1.5 eV. Within 1.5 eV of the Fermi level it is lowest (0.000) at +1.30 eV."]}, "run_times": {"this_property": ["Our DFT code, r²SCAN single point with density of states (19 atoms, 245 k-points, 1,440-point k-mesh for the density of states): 71 s on 16 vCPUs (AMD EPYC)."]}}